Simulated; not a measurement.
{"formula": "C5H6ClN3", "space_group": "P2_1/c", "property": "spin–orbit splittings at the band edges", "method": {"name": "r²SCAN with spin–orbit coupling", "program": "dft", "known_error": "In our tests on 11 semiconductors with no atom heavier than tellurium, r²SCAN's split-off energies were typically 5% under the measured ones (in Carrier and Wei, arXiv:cond-mat/0403409), while its gaps are usually too narrow, and its spin splittings have had only one test against measurement (Sakano et al., arXiv:1205.3005)."}, "notes": ["The bands, and so the gap, were made self-consistent with spin–orbit coupling, with no atom moved.", "The crystal has an inversion, which with time reversal keeps every level twofold, so no band's spins are split.", "Coordinates of k are in the reciprocal axes of the conventional cell.", "The remaining notes are on the crystal's structure and ground state.", "In a crystal of molecules, the gap in r²SCAN+rVV10 was typically 35 to 45% narrower than by G₀W₀ in our tests."], "structure": {"cell": {"a": 3.686, "b": 11.092, "c": 14.963, "beta": 95.8}, "sites": [["C", "4e", 0.1271, 0.0002, 0.2663], ["C", "4e", 0.1464, 0.09, 0.204], ["C", "4e", 0.2305, 0.2424, 0.5605], ["C", "4e", 0.2782, 0.0542, 0.1224], ["C", "4e", 0.3314, 0.6389, 0.6756], ["H", "4e", 0.0604, 0.7286, 0.935], ["H", "4e", 0.0675, 0.1822, 0.2162], ["H", "4e", 0.3038, 0.1991, 0.4995], ["H", "4e", 0.3808, 0.1986, 0.6183], ["H", "4e", 0.4221, 0.0998, -0.001], ["H", "4e", 0.4049, 0.7323, 0.6644], ["N", "4e", 0.2108, 0.615, 0.755], ["N", "4e", 0.3204, 0.1312, 0.0561], ["N", "4e", 0.3728, 0.5626, 0.6097], ["Cl", "4e", -0.0116, 0.0377, 0.3709]], "relaxed_in": "r²SCAN+rVV10", "starting_structure": "a measured one from the Crystallography Open Database"}, "values": {"r²SCAN_gap_without_the_coupling_eV": 3.43, "r²SCAN_gap_with_the_coupling_eV": 3.43, "valence_top_at": "near k = (0.12, 0, 0.28)", "conduction_bottom_at": "zone-boundary point k = (0.5, 0, 0)", "valence_spin_splitting_meV": 0, "valence_spin_splitting_coefficient_α_eV_Å": 0, "conduction_spin_splitting_meV": 0, "conduction_spin_splitting_coefficient_α_eV_Å": 0}, "ground_state": {"method": "r²SCAN+rVV10", "program": "dft", "energy_above_hull_meV_per_atom": 259, "magnetic_order": "none"}, "notes_on_the_results": {"notes": ["Without the coupling, neither edge is a threefold level that lies clear of the other bands, so no split-off energy is given.", "The remaining notes are on the crystal's structure and ground state.", "Its volume ends 7% smaller than in the measured structure from which it began. The calculation leaves out thermal and zero-point expansion.", "Another structure of this formula, in space group P2_1/c too, made of separate C₅H₆N₃Cl molecules whose atoms are bonded differently, lies 42 meV per atom below the crystal."]}, "run_times": {"this_property": ["r²SCAN single point, 2 runs (60 atoms): 8 s (20 k-points) and 18 s (64 k-points) on 16 vCPUs (AMD EPYC).", "r²SCAN single point with band energies, 2 runs (60 atoms, 20 k-points): 14 s (bands at 34 k-points) and 19 s (bands at 64 k-points) on 16 vCPUs (AMD EPYC).", "r²SCAN+SOC single point with band energies (60 atoms, 20 k-points, with a search for the band edges over many further k-points): 26 s on 16 vCPUs (AMD EPYC).", "Together these used 23 vCPU-minutes."]}}